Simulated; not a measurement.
{"formula": "LaNbO4", "space_group": "Cmc2_1", "property": "electronic permittivity and Born charges", "method": {"name": "HSE06 perturbation theory, with the ions held, on the structure from r²SCAN", "program": "dft", "known_error": "In our tests of HSE06 on 19 crystals without moments, the electronic permittivity was typically 2% from the measured one, and at worst 35% too low."}, "notes": ["The indices and the reflectance, at normal incidence, hold well below the gap and above the vibrations, and the polarisability is by Clausius and Mossotti's relation. A single permittivity is a mean over directions, and the single index and the reflectance follow from the mean electronic permittivity. The principal indices are listed lowest first, and the birefringence is their spread.", "Tensors have x along a and y in the plane of a and b, and a Born tensor is that of the atom at its site's listed position, with a row for each direction of the field. An element's sites are numbered in the structure's order.", "The structure's stability wasn't tested in HSE06.", "The remaining notes are on the crystal's structure and ground state.", "In a wide-gap oxide of Ti, V, Nb, Ta, Mo or W, the gap in r²SCAN is typically 0 to 15% below the measured edge of absorption, by our tests."], "caution": "Some of these results are doubtful; see the notes after them.", "structure": {"cell": {"a": 3.947, "b": 14.639, "c": 5.682}, "sites": [["La", "4a", 0, 0.1702, 0], ["Nb", "4a", 0, 0.4148, 0.0497], ["O", "4a", 0, 0.0861, 0.5923], ["O", "4a", 0, 0.2998, 0.2585], ["O", "4a", 0, 0.3377, 0.7868], ["O", "4a", 0, 0.4682, 0.4037]], "relaxed_in": "r²SCAN", "starting_structure": "a calculated one from the Alexandria database"}, "values": {"electronic_permittivity": 4.64, "refractive_index": 2.15, "principal_refractive_indices": [2.124, 2.135, 2.201], "birefringence": 0.077, "reflectance_below_the_gap": 0.134, "electronic_polarisability_Å3_per_formula_unit": 10.7, "electronic_permittivity_tensor": [[4.84, 0, 0], [0, 4.56, 0], [0, 0, 4.51]], "born_charges_e": [{"site": "La", "mean": 4.38, "tensor": [[4.4, 0, 0], [0, 4.22, 0.56], [0, 0.43, 4.51]]}, {"site": "Nb", "mean": 7.06, "tensor": [[8.02, 0, 0], [0, 6.85, 0.45], [0, -0.57, 6.31]]}, {"site": "O1", "mean": -3.08, "tensor": [[-6.21, 0, 0], [0, -1.3, -0.13], [0, -0.32, -1.74]]}, {"site": "O2", "mean": -2.93, "tensor": [[-2.54, 0, 0], [0, -3.39, 0.13], [0, 0.29, -2.86]]}, {"site": "O3", "mean": -2.59, "tensor": [[-1.97, 0, 0], [0, -2.54, -1.14], [0, -1.11, -3.26]]}, {"site": "O4", "mean": -2.83, "tensor": [[-1.69, 0, 0], [0, -3.84, -1.62], [0, -1.63, -2.97]]}]}, "measured": ["Measured on LaNbO4 (C2/c): refractive index 2.105 (at 589 nm, middle principal value).", "Measured on LaNbO4 (fergusonite, C2/c): refractive index 2.094 (single crystal, middle principal value)."], "ground_state": {"method": "r²SCAN", "program": "dft", "energy_above_hull_meV_per_atom": 33, "magnetic_order": "none"}, "notes_on_the_results": {"notes": ["Those differ slightly, which adds to the error of any difference between the runs, and can by itself fail a check.", "The field's first k-mesh was too coarse, so HSE06's response is from a finer one.", "The remaining notes are on the crystal's structure and ground state.", "The crystal lies 33 meV per atom above another structure of this formula, a measured one (COD 1525401) in space group C2/c."]}, "run_times": {"this_property": ["HSE06 single point (12 atoms, 20 k-points): 15 s on 16 vCPUs (Intel Xeon).", "HSE06 DFPT permittivity and Born charges with their ground state (12 atoms, 20 k-points): 4.0 min on 16 vCPUs (Intel Xeon).", "HSE06 DFPT permittivity and Born charges with their ground state (12 atoms, 72 k-points, further k-points of its own for the field's response): 1.8 min on 16 vCPUs (Intel Xeon).", "Together these used 96 vCPU-minutes."]}}